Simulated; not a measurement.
{"formula": "CsPbMnCl6", "space_group": "P1", "property": "refractive index and optical absorption", "method": {"name": "r²SCAN+U+rVV10 by independent particles, moved to HSE06's gap, without excitons, local fields, phonons or spin–orbit coupling", "program": "dft", "known_error": "We have no test on magnets, and in our tests on 54 other crystals with direct gaps over 1.2 eV, it missed the refractive index measured below the gap by 3% on average."}, "notes": ["The onsets share the error of HSE06's gap. In our tests on 44 magnetic insulators of 3d metals, HSE06 missed the measured gap, mostly an edge of absorption, by 0.7 eV on average, and was usually too wide.", "Coordinates of k are in the reciprocal axes of the conventional cell.", "The remaining notes are on the crystal's structure and ground state.", "In our tests on five chlorides and bromides, the gap in r²SCAN with a U was up to 1.5 eV too narrow.", "r²SCAN+U+rVV10 can choose the wrong magnetic order, or give one to a crystal that really has none.", "With a U, an order of the d orbitals can distort a crystal far more than it really does."], "caution": "Some of these results are doubtful; see the notes after them.", "structure": {"cell": {"a": 5.955, "b": 6.798, "c": 7.047, "alpha": 61.98, "beta": 87.97, "gamma": 88.52}, "sites": [["Cs", "1a", 0, 0, 0], ["Pb", "1a", 0.596, 0.3633, 0.3481], ["Mn", "1a", 0.6949, 0.6662, 0.6512], ["Cl", "1a", 0.448, 0.8457, 0.7661], ["Cl", "1a", 0.4869, 0.3455, 0.7998], ["Cl", "1a", 0.4955, 0.7923, 0.2889], ["Cl", "1a", 0.9101, 0.4983, 0.0195], ["Cl", "1a", 0.9198, 0.9781, 0.5039], ["Cl", "1a", 0.9512, 0.4873, 0.5163]], "relaxed_in": "r²SCAN+U+rVV10 (U = 1.7 eV on Mn)", "starting_structure": "a calculated one from the Alexandria database"}, "values": {"refractive_index_at_long_wavelengths": 1.94, "electronic_permittivity": 3.77, "refractive_index_at_589_nm": 2.04, "refractive_index_at_589_nm_by_polarisation": {"at 37° from c": 1.83, "at 30° from a": 2.06, "at 3° from b": 2.24}, "birefringence_at_long_wavelengths": 0.194, "birefringence_at_589_nm": 0.404, "abbe_number": null, "onset_of_direct_absorption_at_1_per_μm_eV": 1.99, "onset_above_band_gap_eV": 0.09, "onset_of_direct_absorption_at_10_per_μm_eV": 4.58, "direct_absorption_at_589_nm_per_μm": 5.3, "efficiency_of_an_ideal_solar_cell_0.5_μm_thick_by_direct_absorption_percent": 20.1}, "ground_state": {"method": "r²SCAN+U+rVV10", "program": "dft", "energy_above_hull_meV_per_atom": 46, "magnetic_order": "ferromagnetic", "kind_of_order_is_decided_in_this_method": false}, "notes_on_the_results": {"notes": ["Every transition is moved up by 1.09 eV, which makes the least direct gap 1.99 eV, as in HSE06. The band gap in HSE06 is 1.89 eV, and without phonons nothing is absorbed between the two.", "The transition across r²SCAN+U+rVV10's least direct gap, at a point near k = (−0.48, 0.43, 0.16), is weak: its Kane energy 2|p|²/m is 0.10 eV, as a mean over polarisations. The first transition at that point whose mean Kane energy is 1 eV or more lies 2.63 eV higher.", "Some polarisation reaches 1 per μm at 1.99 eV, and each has done so by 4.63 eV. But they don't all reach it at once until 5.11 eV.", "Up to 9 eV, the mean ε₂, smoothed by 0.1 eV, has peaks of 0.69 at 2.1 eV, 0.96 at 3.1 eV, 2.1 at 5.2 eV and 4.5 at 7.1 eV.", "Light of 589 nm lies above the direct gap, so the index there is the real part of a complex one, which we haven't tested and which can change fast with the wavelength. The mean index doesn't rise from 656 nm to 486, where it is 2.08 and 2.05, so it has no Abbe number.", "Sunlight (AM1.5G) offers 17.1 mA/cm² above the band gap of 1.89 eV, of which a film 500 nm thick on a mirror, with no reflection at its front, absorbs 13.7 by direct transitions. With only the radiative loss of a perfect absorber with that gap, a film's efficiency would be 20.1%. That is as uncertain as the absorption near the edge.", "The shift exceeds the gap that it corrects, so the strength of the absorption near the edge is uncertain. Where that absorption is strong, the index is uncertain too, even at long wavelengths. In a magnet one shift for all transitions is crude, and those within an ion's own shell, which colour many such crystals, are missing. If p, d or f levels of Pb form a band edge, spin–orbit coupling mixes them, which can brighten a weak or forbidden transition, though not one that parity forbids, and can shrink the spread between polarisations.", "The remaining notes are on the crystal's structure and ground state.", "The crystal's relaxation began in space group C2 with 9 atoms in the primitive cell, and didn't keep that symmetry.", "The magnetic order is undecided, since an order that lay near or below parallel spins in rougher runs has no final run on this structure."]}, "run_times": {"this_property": ["HSE06 single point with band energies (9 atoms, 36 k-points, bands at 8 k-points, spin-polarised): 55 s on 16 vCPUs (Intel Xeon).", "r²SCAN+U+rVV10 single point with independent-particle optics (9 atoms, 180 k-points, 45-point k-mesh for the optics, 93 bands, k·p interpolation between the k-points, spin-polarised): 47 s on 16 vCPUs (AMD EPYC).", "r²SCAN+U+rVV10 single point with independent-particle optics (9 atoms, 180 k-points, 1 k-point for the optics, 20 empty bands, spin-polarised): 1.7 min on 16 vCPUs (Intel Xeon).", "Together these used 55 vCPU-minutes."]}}